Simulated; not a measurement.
{"formula": "Pb2YSbO6", "space_group": "Fm-3m", "property": "refractive index and optical absorption", "method": {"name": "r²SCAN with spin–orbit coupling, by independent particles, with the shift that would give HSE06's gap without the coupling, and without excitons, local fields or phonons", "program": "dft", "known_error": "In our tests it missed 15 measured gaps of compounds of Tl, Pb or Bi by 0.4 eV on average, mostly too low, and eight refractive indices were 4% too high."}, "notes": ["Each transition is smeared by 0.1 eV, which limits how well an onset is placed.", "The remaining notes are on the crystal's structure and ground state.", "The gap in r²SCAN is typically 20 to 30% too narrow, by our tests.", "With spin–orbit coupling a gap in r²SCAN is usually too narrow, so it needn't be nearer the real one than the gap without."], "structure": {"cell": {"a": 8.333}, "sites": [["Pb", "8c", 0.25, 0.25, 0.25], ["Y", "4a", 0, 0, 0], ["Sb", "4b", 0.5, 0.5, 0.5], ["O", "24e", 0.2637, 0, 0]], "relaxed_in": "r²SCAN", "starting_structure": "a calculated one from the Materials Cloud three-dimensional crystals database, as copied in the data set Massive Atomic Diversity"}, "values": {"refractive_index_at_long_wavelengths": 2.35, "electronic_permittivity": 5.51, "refractive_index_at_589_nm": 2.47, "abbe_number": 14, "onset_of_direct_absorption_at_1_per_μm_eV": 3.25, "onset_above_band_gap_eV": 0.01, "onset_of_direct_absorption_at_10_per_μm_eV": 3.9, "direct_absorption_at_589_nm_per_μm": 0, "efficiency_of_an_ideal_solar_cell_0.5_μm_thick_by_direct_absorption_percent": 2.4}, "ground_state": {"method": "r²SCAN", "program": "dft", "energy_above_hull_meV_per_atom": 66, "magnetic_order": "none"}, "notes_on_the_results": {"notes": ["Every transition is moved up by 0.69 eV, which without the coupling would make the least direct gap 3.61 eV, as in HSE06. The coupling narrows r²SCAN's least direct gap by 0.37 eV, to 2.55 eV, which the shift makes 3.25 eV. It narrows r²SCAN's band gap by 0.37 eV, and the same change turns the 3.61 eV in HSE06 into 3.25 eV.", "Up to 10 eV, the mean ε₂, smoothed by 0.1 eV, has peaks of 10 at 4.7 eV, 7.0 at 7.2 eV and 4.6 at 9.1 eV.", "Without the coupling, by the same functional and shift, absorption would reach 1 per μm at 3.65 eV, which is 0.04 eV above its band gap of 3.61 eV; the index at 589 nm would be 2.38; the Abbe number would be 19.0; a film's efficiency would be 0.7%.", "The remaining notes are on the crystal's structure and ground state.", "Another structure of this formula, a measured one (COD 4338415) in space group C2/c, lies 54 meV per atom below the crystal."]}, "run_times": {"this_property": ["HSE06 single point (10 atoms, 4×4×4 k-mesh): 6 s on 16 vCPUs (AMD EPYC).", "r²SCAN+SOC single point with band energies (10 atoms, 4×4×4 k-mesh, with a search for the band edges over many further k-points): 7 s on 16 vCPUs (AMD EPYC).", "r²SCAN+SOC single point with independent-particle optics (10 atoms, 5×5×5 k-mesh, 30×30×30 k-mesh for the optics, 164 bands): 4.7 min on 16 vCPUs (AMD EPYC).", "r²SCAN single point with independent-particle optics (10 atoms, 5×5×5 k-mesh, 30×30×30 k-mesh for the optics, 82 bands): 42 s on 16 vCPUs (AMD EPYC).", "r²SCAN single point with independent-particle optics (10 atoms, 5×5×5 k-mesh, 82 bands, k·p interpolation between the k-points): 24 s on 4 vCPUs (AMD EPYC).", "Together these used 91 vCPU-minutes."]}}